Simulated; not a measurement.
{"formula": "VCrB2", "space_group": "Amm2", "property": "electric field gradients and quadrupole couplings", "method": {"name": "r²SCAN", "program": "dft", "known_error": "In our tests on 74 crystals, 83 quadrupole couplings of various elements lay typically 10% from the measured ones, and within 25% four times in five, though small ones can be far off."}, "notes": ["The gradients are for atoms at rest. Vzz is the tensor's principal value of largest size. A coupling is the size of eQVzz/h, for the isotope's tabulated quadrupole moment Q (Stone, IAEA, INDC(NDS)-0833, 2021). A site's number counts its element's sites in the structure's order.", "The remaining notes are on the crystal's structure and ground state.", "r²SCAN puts the magnetic metals Cr, Fe and Co too low in energy beside many of their compounds, so one that has been made can seem unstable, most of all where that element is among its competing phases."], "caution": "Some of these results are doubtful; see the notes after them.", "structure": {"cell": {"a": 2.926, "b": 2.971, "c": 7.891}, "sites": [["V", "2a", 0, 0, 0], ["Cr", "2b", 0.5, 0, 0.2938], ["B", "2a", 0, 0, 0.7118], ["B", "2b", 0.5, 0, 0.5847]], "relaxed_in": "r²SCAN", "starting_structure": "a calculated one from the Materials Project"}, "values": {"sites": {"V": {"Vzz_1e21_V_per_m2": -0.13, "asymmetry": 0.56, "isotope": "51V", "quadrupole_coupling_size_MHz": 0.169, "highest_NQR_line_MHz": 0.035}, "Cr": {"Vzz_1e21_V_per_m2": -1.96, "asymmetry": 0.09, "isotope": "53Cr", "quadrupole_coupling_size_MHz": 7.12, "highest_NQR_line_MHz": 3.56}, "B1": {"Vzz_1e21_V_per_m2": -0.18, "asymmetry": 0.51, "Vzz_axis": "along c", "isotope": "11B", "quadrupole_coupling_size_MHz": 0.172, "highest_NQR_line_MHz": 0.09}, "B2": {"Vzz_1e21_V_per_m2": 0.13, "asymmetry": 0.16, "Vzz_axis": "along c", "isotope": "11B", "quadrupole_coupling_size_MHz": 0.132, "highest_NQR_line_MHz": 0.066}}}, "ground_state": {"method": "r²SCAN", "program": "dft", "energy_above_hull_meV_per_atom": 1, "magnetic_order": "none"}, "notes_on_the_results": {"notes": ["By Löwdin's projections, B1's p orbital along the axis of Vzz holds 0.93 electrons, and the two across it 0.88 each on average; B2's p orbital along the axis of Vzz holds 0.94 electrons, and the two across it 0.89 each on average. These counts move charge from anions to cations, so they compare only between sites with like neighbours, and to about 0.03 electron. In our tests an imbalance of under 0.2 electron followed the gradient poorly.", "At V and Cr, a coarser mesh of k-points may change the gradient by up to a quarter, or by 0.04 × 10²¹ V/m² where it is small."]}, "run_times": {"this_property": ["r²SCAN single point with electric field gradients, 2 runs (4 atoms): 16 s (10,976 k-points) and 34 s (29,184 k-points) on 16 vCPUs (AMD EPYC).", "r²SCAN single point (4 atoms, 6,120 k-points): 34 s on 4 vCPUs (AMD EPYC).", "Together these used 16 vCPU-minutes."]}}